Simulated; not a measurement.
{"formula": "AgBiSe2", "space_group": "R-3m", "property": "point defect", "of": {"defect": "Ag on Bi's site"}, "method": {"name": "HSE06 supercell at one k-point, with the atoms held where r²SCAN left them after a search in PBEsol, and corrected for its size", "program": "VASP 6.6.1, with our DFT code for the band gap and the permittivities, and pydefect 0.10.1 for the correction"}, "notes": ["Charges from 0 to −4 were calculated, in a supercell of 48 atoms whose images lie 10.9 Å apart. There, at one mean-value k-point, away from Γ, VASP relaxed 20 defect structures with PBEsol, and then, with r²SCAN, the best at each charge that the defect held. A relaxation stops, often at its first step in the second functional, once it is predicted to gain under 4 meV more in the first or 8 meV in the second, and that gain is counted. One that runs out of steps may have up to 50 meV left. The size correction (after Kumagai and Oba) uses a static permittivity of 41 to 105 by axis.", "Each charge's spin was chosen at a k-point that splits degenerate levels, and in PBEsol unless another came close there, so a higher one may be the true one. Only the nearest neighbours are listed, so longer bonds may be left out.", "A shallow level's depth isn't the hybrid's own, since the model takes its mass and permittivity from the study in r²SCAN.", "The remaining notes are on the crystal's structure and ground state.", "A measured crystal that otherwise matches it is reported with a distortion to a lower symmetry, which the calculated one lacks.", "r²SCAN puts Cu's and Ag's filled d levels too high, so such a compound's gap is typically 0.6 to 1.1 eV too narrow, and can close.", "With spin–orbit coupling a gap in r²SCAN is usually too narrow, so it needn't be nearer the real one than the gap without."], "caution": "Some of these results are doubtful; see the notes after them.", "values": {"host_band_gap_eV": 0.72, "stable_charges": [0, -1, -2], "further_charges_may_be_stable": true, "transition_levels": [{"charges": "0/-1", "above_valence_band_eV": 0.0, "below_conduction_band_eV": 0.72, "kind": "shallow acceptor"}, {"charges": "-1/-2", "above_valence_band_eV": 0.0, "below_conduction_band_eV": 0.72, "kind": "shallow acceptor"}]}, "structure": {"cell": {"a": 4.171, "c": 19.801}, "sites": [["Ag", "3a", 0, 0, 0], ["Bi", "3b", 0, 0, 0.5], ["Se", "6c", 0, 0, 0.2538]], "relaxed_in": "r²SCAN", "starting_structure": "a measured one from the Crystallography Open Database"}, "ground_state": {"method": "r²SCAN", "program": "our DFT code", "energy_above_hull_meV_per_atom": 0, "magnetic_order": "none"}, "notes_on_the_results": {"notes": ["VASP then ran HSE06 on four of the defect's structures and on the perfect cell, with the atoms held. Those are the states that were stable in r²SCAN or might become so, with any other spin that lay lowest in PBEsol but that neither of the two could hold, and the hybrid hasn't tested any other charge. The valence-band top is the perfect cell's highest level, moved by r²SCAN's step from its k-point to the true top, and the gap of 0.7 eV is HSE06's by our DFT code. These values leave out spin–orbit coupling, which narrows the ground state's gap by 0.28 eV.", "As the Fermi level rises through the gap, the defect's charge goes from 0 to −1, then −2. (0/−1) is shallow: no deeper state of its hole was found, and a hydrogen-like model with a calculated band mass of 0.26 free-electron masses binds it by under 0.01 eV. (−1/−2) is shallow: no deeper state of its hole was found, and a hydrogen-like model with a calculated band mass of 0.26 free-electron masses binds it by under 0.01 eV. No positive state was found to be stable in the gap.", "Counting from the valence-band top, the study from r²SCAN's energies, in the same gap, has (0/−1) shallow, under 0.01 eV from the valence-band top by a hydrogen-like model; (−1/−2) shallow, under 0.01 eV from the valence-band top by a hydrogen-like model.", "At a charge of −2, it has 3 Se at 2.62 Å and 3 Ag at 3.01 Å, where Bi had 6 Se at 2.96 Å (of which 3 Se are now 4.14 to 4.18 Å away), and lies 1.6 Å off the site.", "Where Ag has a partly filled d or f shell, its levels are less sure, since its structures and spins come from semilocal functionals, and a hybrid too can misplace such a shell. No run was made at a positive charge, since the search stops where PBEsol shows no level of the defect's own for more holes, so such a state isn't ruled out.", "The remaining notes are on the crystal's structure and ground state.", "The crystal's relaxation began in space group P-3m1 with 12 atoms in the primitive cell, and ended within 0.03 Å of the higher symmetry of space group R-3m.", "Learned potentials relaxed some other structures of this formula and put them higher, and DFT didn't calculate them, so one may still be lower."], "on_the_method": {"known_error": "This sort of defect wasn't checked systematically, but donors' levels deeper than 0.1 eV were 0.3 eV from measured ones on average, and anion vacancies' 0.5 eV."}}, "run_times": {"this_property": ["Our DFT code, HSE06 single point with band energies (4 atoms, 196 k-points, bands at 7 k-points): 80 s on 16 vCPUs (AMD EPYC).", "Our DFT code, HSE06 single point (4 atoms, 196 k-points): 23 s on 16 vCPUs (AMD EPYC).", "Our DFT code, r²SCAN single point with band energies (4 atoms, 196 k-points, bands at 4 k-points): 7 s on 4 vCPUs (AMD EPYC).", "Our DFT code, r²SCAN DFPT Γ-point phonons, permittivity and Born charges with their ground state (4 atoms, 256 k-points, 1,372-point k-mesh for the density and further k-points of its own for the field's response): 53 s on 16 vCPUs (AMD EPYC).", "pydefect, finite-size charge corrections, 21 runs: 2 to 4 s each on 4 vCPUs (AMD EPYC), summing to 55 s.", "Its runs, timed or not, include those on the perfect crystal, and the semilocal search for the defect's structures."]}}